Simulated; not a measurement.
{"formula": "Na6MnCl8", "space_group": "Fm-3m", "property": "lattice thermal conductivity", "of": {"temperature_K": 300}, "method": {"name": "the phonons' Boltzmann equation with three-phonon, four-phonon and isotope scattering but none by spins, and wave-like tunnelling between branches, on forces from r²SCAN+U", "program": "The DFT code, phono3py 4.13 and FourPhonon 1.3, with our own scripts for the force constants", "known_error": "In our tests near 300 K, some in PBEsol, crystals that were too anharmonic for this method or had imaginary modes came out at 0.3 to 4 times the measured value."}, "notes": ["An element's sites are numbered in the order in which the structure lists them.", "Wavevectors q are in the reciprocal axes of the conventional cell.", "The remaining notes are on the crystal's structure and ground state.", "In our tests on five chlorides and bromides, the gap in r²SCAN with a U was up to 1.5 eV too narrow.", "r²SCAN+U can choose the wrong magnetic order, or give one to a crystal that really has none."], "caution": "Some of these results are doubtful; see the notes after them.", "structure": {"cell": {"a": 11.17}, "sites": [["Na", "24d", 0, 0.25, 0.25], ["Mn", "4a", 0, 0, 0], ["Cl", "8c", 0.25, 0.25, 0.25], ["Cl", "24e", 0.2299, 0, 0]], "relaxed_in": "r²SCAN+U (U = 1.7 eV on Mn)", "starting_structure": "a measured one from the Crystallography Open Database"}, "values": {"conductivity_W_per_m_K": null}, "ground_state": {"method": "r²SCAN+U", "program": "dft", "energy_above_hull_meV_per_atom": 0, "magnetic_order": "antiferromagnetic", "kind_of_order_is_decided_in_this_method": false}, "notes_on_the_results": {"notes": ["The conductivity isn't settled, since in displacements as large as thermal motion's at 300 K the cubic forces are 30.1% of the harmonic ones, and we trust force constants of the lattice at rest only up to 30%. Its phonons' widths are on average 4.1% of their frequencies. The fitted force constants give no imaginary phonon.", "The solution itself came to 1.72 W/(m K), as a mean over directions. That and the figures below may be far off, and count as no values. In our tests, crystals that were too anharmonic mostly came out at 0.4 to 0.9 times their measured conductivities, but CuI at 4 times. The force constants were fitted to the forces in 20 randomly displaced supercells, with Born charges found by perturbation theory with PBEsol+U, on the crystal as relaxed in that, with a U of 3.9 eV on Mn.", "The forces are those of the antiferromagnetic state that was calculated, at 0 K. Its spins then have less symmetry than the crystal, so the fit averages the force constants over their domains, and misses the harmonic forces by 0.5%. Heat that the spins carry is left out, and so is their scattering of phonons. That scattering would lower the lattice's part, above all where the spins are disordered. In our test at 300 K, MnF₂, MnO and MnTe, and NiO and Fe₂O₃ with a U, came out at 0.7 to 1.4 times their measured conductivities, but Cr₂O₃ at 3.4 times.", "The heat capacity is 1.70 MJ/(m³ K). In displacements as large as classical thermal motion's, the cubic forces are 30% of the harmonic ones. The strongest bonds set that figure, which says little of a loosely held atom. Over all the modes, most of which carry little heat, the phonons' widths are on average 4.1% of their frequencies, and would be 2.6% without four-phonon scattering. Four-phonon collisions make 15% of the scattering of those that carry the heat.", "Half of the heat is carried by phonons below 54 cm⁻¹, and nine tenths below 155, in a spectrum that reaches 262. Half is carried by free paths of over 8.0 nm, in modes that hold 2.0% of the heat capacity. Half is carried by phonons that are faster than 2.1 km/s, and half by those that live longer than 3.5 ps. These medians follow whichever modes still carry the heat, so more scattering can raise them.", "By frequency, in steps of 20 cm⁻¹ from zero, the shares of the heat are 11, 26, 21, 9, 7, 7, 5, 6 and 4%, with 4% above 180. By branch, counted from the lowest at each wavevector, the first 6 carry 26, 18, 20, 3, 2 and 2%, and the other 39 together 30%.", "These are the 8 modes with the largest shares of the heat on this mesh of 729 wavevectors, each with its number of equivalent wavevectors, its frequency, speed and lifetime, and their joint share: branch 3 at q = (1/9, 1/9, 1/9), ×8, 24 cm⁻¹, 4.1 km/s, 22 ps, 6.9%; branch 1 at q = (2/9, 0, 0), ×6, 15 cm⁻¹, 2.3 km/s, 64 ps, 4.3%; branch 2 at q = (2/9, 0, 0), ×6, 15 cm⁻¹, 2.3 km/s, 64 ps, 4.3%; branch 1 at q = (2/9, 2/9, 0), ×12, 22 cm⁻¹, 2.3 km/s, 34 ps, 3.9%; branch 1 at q = (4/9, 2/9, 0), ×24, 34 cm⁻¹, 2.2 km/s, 13 ps, 2.3%; branch 3 at q = (1/3, 1/9, 1/9), ×24, 47 cm⁻¹, 3.8 km/s, 3.5 ps, 2.0%; branch 1 at q = (1/3, 1/9, 1/9), ×24, 26 cm⁻¹, 2.3 km/s, 9.3 ps, 2.0%; branch 3 at q = (2/9, 2/9, 0), ×12, 39 cm⁻¹, 3.9 km/s, 5.4 ps, 1.8%. The modes nearest Γ also stand for the longer waves that the mesh misses, so their shares, and those of the lowest frequencies, depend on the mesh. The four-phonon rates are sampled at random, so the lifetime and share of a mode that is scattered mostly that way can be far off.", "It would be 20% higher without four-phonon scattering, the same with one isotope of each element, and the same by relaxation times, which treat every collision as resisting the flow. Tunnelling between modes gives 25% of it, or 0.42 W/(m K), which is left out of the shares of the heat above. Our own correction for the longest sound waves, which phono3py's mesh samples poorly, gives 7% of the conductivity. In grains of 100 nm, whose walls scatter every phonon, it is 1.48 W/(m K), or 86% as much. That includes 0.43 W/(m K) of tunnelling, which was calculated again with the walls' scattering added to the modes' widths. Of the heat in those grains, tunnelling aside, half is carried below 60 cm⁻¹ and nine tenths below 161, and the lowest three branches carry 57%. Tunnelling isn't calculated again for the mean values without four-phonon scattering and with one isotope of each element, but is held at 0.42 W/(m K).", "By the fitted force constants, the lowest optical mode at Γ is 83 cm⁻¹, with 55% of its kinetic energy on Na and 45% on Cl (45% on Cl2); and the lowest mode of the waves that double the cell, at X, is 55 cm⁻¹, moving the atoms mostly across the wavevector, with 55% of its kinetic energy on Cl (37% on Cl2 and 19% on Cl1) and 45% on Na. A mode can be low because its atoms are heavy, so these shares needn't show which atom is held most loosely.", "At 300 K its phonons are strongly damped. Heat then also shifts their frequencies, which is left out, and can change the value by a third or more.", "A separate calculation of its harmonic spectrum, by frozen waves, found no imaginary mode at its own wavevectors.", "The remaining notes are on the crystal's structure and ground state.", "The magnetic order is undecided, since the lowest states are too close to rank with confidence. The spins lie 7.9 Å or more apart and hardly couple, so they would be paramagnetic at all but the lowest temperatures.", "The gap depends on the order: in r²SCAN+U and on the same k-points, another state, with a net moment of 5.0 μB per formula unit, has a gap that is 0.13 eV narrower."]}, "run_times": {"this_property": ["Drawing of randomly displaced supercells: 1 s on 4 vCPUs (Intel Xeon).", "r²SCAN+U single point, 24 runs (spin-polarised): from 16 s (90 atoms, 2 k-points) to 70 s (150 atoms, 4 k-points) on 16 vCPUs (AMD EPYC), summing to 13 min.", "PBEsol+U single point (30 atoms, 18 k-points, spin-polarised): 18 s on 4 vCPUs (AMD EPYC).", "PBEsol+U single point (30 atoms, 64 k-points, spin-polarised): 15 s on 16 vCPUs (AMD EPYC).", "PBEsol+U relaxation (30 atoms, 18 k-points, spin-polarised, 4 steps): 12 s on 16 vCPUs (AMD EPYC).", "PBEsol+U single point with band energies, 2 runs (30 atoms, 64 k-points, spin-polarised): 18 s (bands at 6 k-points) and 19 s (bands at 26 k-points) on 16 vCPUs (AMD EPYC).", "PBEsol+U DFPT permittivity and Born charges with their ground state (30 atoms, 18 k-points, further k-points of its own for the field's response, spin-polarised): 50 s on 16 vCPUs (AMD EPYC).", "phono3py and FourPhonon, phonon Boltzmann transport with three-phonon scattering and randomly sampled four-phonon processes, after a fit of force constants to given forces (15 atoms, 729 three-phonon q-points): 91 s on 16 vCPUs (Intel Xeon).", "Together these used 4.4 vCPU-hours."]}}